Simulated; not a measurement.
{"formula": "SrBiTaO6", "space_group": "P-31c", "property": "relaxed structure and formation energy", "method": {"name": "r²SCAN", "program": "dft", "known_error": "On oxides and halides in our tests, it missed measured formation enthalpies by 0.07 eV per atom and volumes by 1% on average. Its competing phases and elements may have used any of our builds. Put on one zero, their energies agreed within 0.13 meV per atom in nine of ten, but about one magnetic run in fifty ended in another state."}, "notes": ["A learned potential took the relaxation's first steps, and DFT finished it. No distortion of lower symmetry was looked for, except any that an order of spins or orbitals brings, so the crystal may be unstable against one.", "The values with spin–orbit coupling rest on a further run, with no atom moved. All the others leave it out. In our tests on four compounds of Pb, formation energies lay 0.12 eV per atom below measured enthalpies on average without the coupling, and 0.03 below with it.", "The hull is built from a list of measured and predicted phases of these elements, in the same method. Most of those were relaxed by a learned potential and then loosely by DFT, which in a few left the potential's cell as it was.", "In our tests the cohesive energies of 22 transition metals missed by 0.4 eV per atom on average, and a compound carries its elements' errors in proportion.", "Without spin–orbit coupling, which lowers free atoms of Tl, Pb, Bi and Po, the cohesive energy is too high.", "The formation energy is relative to fcc Sr (ferromagnetic in r²SCAN, unlike the real metal; the moments lower that metal by about 8 meV per Sr atom), rhombohedral Bi, bcc Ta and O₂ molecules.", "Our list of phases has no other structure of this formula, so none was compared.", "The gap in r²SCAN is typically 20 to 30% too narrow, by our tests."], "structure": {"cell": {"a": 5.475, "c": 10.594}, "sites": [["Sr", "2b", 0, 0, 0], ["Bi", "2c", "1/3", "2/3", 0.25], ["Ta", "2d", "2/3", "1/3", 0.25], ["O", "12i", 0.0145, 0.386, 0.6438]], "relaxed_in": "r²SCAN", "before_relaxation": {"source": "a calculated one from the Alexandria database", "space_group": "P-31c", "cell": {"a": 5.542, "c": 10.757}, "sites": [["Sr", "2b", 0, 0, 0], ["Bi", "2c", "1/3", "2/3", 0.25], ["Ta", "2d", "2/3", "1/3", 0.25], ["O", "12i", 0.0176, 0.3863, 0.6436]]}}, "values": {"formation_energy_eV_per_atom": -2.331, "energy_above_hull_meV_per_atom": 80, "cohesive_energy_eV_per_atom": 5.56, "band_gap_eV": 2.15, "gap_is_direct": false, "least_direct_gap_eV": 2.26, "density_g_per_cm3": 6.92, "volume_Å3_per_atom": 15.28, "magnetic_order": "none", "formation_energy_with_spin_orbit_eV_per_atom": -2.278, "band_gap_with_spin_orbit_eV": 2.18, "least_direct_gap_with_spin_orbit_eV": 2.28, "dimensions_of_bonding": 3, "is_polar": false, "nearest_neighbours_Å": {"Ta–O": 2.0, "Bi–O": 2.1, "Sr–O": 2.57}, "neighbours": {"Sr": "6 O at 2.57 Å [SrO₆ octahedron]", "Bi": "6 O at 2.10 Å [BiO₆ octahedron, angles 77 to 97°]", "Ta": "6 O at 2.00 Å [TaO₆ octahedron, angles 82 to 96°]", "O": "1 Ta at 2.00 Å, 1 Bi at 2.10 Å (Ta–O–Bi 101°) and 1 Sr at 2.57 Å"}, "shortest_distances_of_other_pairs_Å": {"Bi–Ta": 3.16}, "lowest_mixture_of_other_formulas": [{"formula": "SrBi2Ta2O9", "space_group": "Cmc2_1", "share_of_atoms": 0.518, "formation_energy_eV_per_atom": -2.601, "structure_is_from": "the Materials Project"}, {"formula": "Sr2Bi2O7", "space_group": "Imma", "share_of_atoms": 0.204, "formation_energy_eV_per_atom": -1.875, "structure_is_by_analogy": true}, {"formula": "Sr2Ta2O7", "space_group": "Cmcm", "share_of_atoms": 0.204, "formation_energy_eV_per_atom": -3.331, "structure_is_from": "the Materials Project"}, {"formula": "O2", "space_group": "C2/m", "share_of_atoms": 0.074, "formation_energy_eV_per_atom": -0.028, "structure_is_from": "the Materials Project"}], "energy_above_that_mixture_meV_per_atom": 80}, "notes_on_the_results": {"notes": ["Through its 6 O, Sr shares corners with 6 Bi and 6 Ta. Through its 6 O, Bi shares edges with 3 Ta, and corners with 6 Sr. Through its 6 O, Ta shares edges with 3 Bi, and corners with 6 Sr.", "No moments survive from a start with parallel spins.", "The band gap is indirect, from a point near k = (0.65, −0.31, 0.48) to Γ. The least direct gap lies at Γ. Here k is in the reciprocal axes of the conventional cell."]}, "run_times": {"relaxation_and_ground_state": ["The learned potential PET-MAD, first guess at the structure, which DFT may not use (18 atoms): 15 s on 4 vCPUs (AMD EPYC).", "r²SCAN single point, 3 runs (18 atoms): from 7 s (32 k-points) to 17 s (48 k-points, spin-polarised) on 4 vCPUs (AMD EPYC), summing to 40 s.", "r²SCAN relaxation (18 atoms, 48 k-points, 5 steps): 13 s on 4 vCPUs (AMD EPYC).", "r²SCAN single point with band energies, 2 runs (18 atoms, 48 k-points): 13 s (bands at 15 k-points) and 18 s (bands at 36 k-points) on 4 vCPUs (AMD EPYC).", "r²SCAN+SOC single point with band energies (18 atoms, 32 k-points, bands at 10 k-points): 10 s on 16 vCPUs (AMD EPYC).", "Together these used 9.3 vCPU-minutes."]}}